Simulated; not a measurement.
{"formula": "RbK4CuO2Se", "space_group": "P4/mmm", "property": "Bader charges", "method": {"name": "r²SCAN+rVV10, with Bader's analysis of the density", "program": "our DFT code", "known_error": "In our tests on over 100 crystals, our DFT code's and VASP's mean charges of an element differed by 0.01 e in the median, and by about 0.3 e at most, in perchlorates, where our DFT code's match a calculation with all the electrons."}, "notes": ["A Bader charge is not an oxidation state: in a salt it's usually smaller, and in an alloy it also counts how the atoms share the space.", "Our own script averages the atoms' charges, and gives any maximum of the density on a bond between two like atoms of a non-metal or metalloid to those atoms.", "The remaining notes are on the crystal's structure and ground state.", "r²SCAN+rVV10 puts Cu's and Ag's filled d levels too high, so such a compound's gap is typically 0.6 to 1.1 eV too narrow, and can close."], "structure": {"cell": {"a": 5.227, "c": 9.019}, "sites": [["Rb", "1a", 0, 0, 0], ["K", "4i", 0, 0.5, 0.2581], ["Cu", "1b", 0, 0, 0.5], ["O", "2g", 0, 0, 0.3028], ["Se", "1c", 0.5, 0.5, 0]], "relaxed_in": "r²SCAN+rVV10", "starting_structure": "a calculated one from the Open Quantum Materials Database"}, "values": {"mean_charges_e": {"Rb": 0.78, "K": 0.79, "Cu": 0.28, "O": -1.34, "Se": -1.53}, "mean_basin_volumes_Å3": {"Rb": 25.8, "K": 22.6, "Cu": 31.3, "O": 17.5, "Se": 50.5}}, "ground_state": {"method": "r²SCAN+rVV10", "program": "our DFT code", "energy_above_hull_meV_per_atom": 0, "magnetic_order": "none"}, "notes_on_the_results": {"notes": ["The basins leave out 5% of the cell, where the density is under 0.001 electrons per bohr³."]}, "run_times": {"this_property": ["Our DFT code, r²SCAN+rVV10 single point with Bader charges (9 atoms, 150 k-points): 27 s on 4 vCPUs (Intel Xeon)."]}}